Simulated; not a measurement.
{"guest": "Cl", "face": "C49-TiSi₂(021)", "about": "Cl in place of Ti, from the face inwards. That bears on whether it gathers at the face of a growing film of TiSi2, or is buried in it. The face was cut from the crystal with a = 3.54, b = 13.59, c = 3.57 Å, with Si outermost. By rev-vdW-DF2's static energies this ending would take up more Si even at the film's Si-poor limit, so the real face would probably be partly covered.", "method": "Plane-wave PAW DFT in VASP 6.6.1, with its usual datasets at 450 eV. rev-vdW-DF2 made the structures, from the proposals of the learned potential PET-MAD. RPBE, BEEF-vdW and r²SCAN+rVV10 are single points on those, with all lengths scaled to each one's own lattice. The face is an ideal one, in a small cell with no other defect, and energies are electronic unless they say otherwise. The slab is Ti24Si48, 11.8 Å thick with its lowest 24 atoms held, in a cell of 0.81 nm² by 25.3 Å. Its k-mesh is 2×2 shifted for structures and 4×4 shifted for energies, which are extrapolated from a Gaussian smearing of 0.2 eV, and have a dipole correction. The slab's runs have no spin, and each state was tested for a magnet from one start in rev-vdW-DF2. Against rev-vdW-DF2's, lengths are +0.8% in RPBE, -0.1% in BEEF-vdW, -0.4% in r²SCAN+rVV10. The guest is counted from HCl less ½ H2, in the gas, and the atom that it replaces from solid Ti, which needn't be in equilibrium with this compound.", "search": "One Ti atom was replaced in each of 4 of its planes. At each site, PET-MAD relaxed 32 starts up to 1.5 Å off the site, and DFT the lowest one or two that stayed within 2.4 Å of it and left the other atoms on theirs. Any structure in which whole planes of the film had slid was set aside, even if lower, since these values are for the unfaulted film. The guest may be lower between the atoms, on top of the face, or where a neighbour has filled the site, none of which is sought here, and nor is any barrier.", "known_errors": ["Our check against measurements, mostly quoted ones, had only lone atoms in pure metals, with no halogen and only two on a lattice site. It added the interstitials' zero-point energies. For the deepest H's energy against the enthalpy of solution in the bulk, in 14 cases (H), rev-vdW-DF2 was off by a mean 0.11 eV (24% of their mean size), and by 21% in the changes between them, which met our mark. The first figure is 42% in RPBE, 52% in BEEF-vdW and 23% in r²SCAN+rVV10. For the face's state against the deepest, beside the enthalpy of segregation, in 15 cases (C, S, Si and H), rev-vdW-DF2 was off by a mean 0.29 eV (23% of their mean size), and by 56% in the changes between them, which missed our mark. The first figure is 25% in RPBE, 25% in BEEF-vdW and 30% in r²SCAN+rVV10. Those on a lattice site were off by 0.70 eV (50%) and 0.75 eV (79%), against measurements that we had marked beforehand as weak.", "In random samples, the differences between a case's states and tops moved by a mean 0.01 eV (1% of their mean size) and at most 0.10 eV, in 174 cases, with two more k-points each way in rev-vdW-DF2. Lone atoms' formation energies then moved by a mean 0.01 eV (1% of their mean size) and at most 0.14 eV, in 171 cases. The Bader charges' grid wasn't tested.", "Our DFT code, a second code with its own datasets, differed on the energies between states and tops by a mean 0.02 eV (1% of their mean size) and at most 0.14 eV, in 122 cases, and in r²SCAN+rVV10 by a mean 0.02 eV (1% of their mean size) and at most 0.15 eV, in 122 cases. It didn't repeat the formation energies.", "On lattice sites, a larger slab moved those differences in rev-vdW-DF2 by a mean 0.11 eV (13% of their mean size) and at most 0.53 eV, in 18 cases, and the formation energies by a mean 0.09 eV (5% of their mean size) and at most 0.59 eV, in 20 cases.", "Between the atoms, a larger slab moved those differences in rev-vdW-DF2 by a mean 0.08 eV (4% of their mean size) and at most 0.37 eV, in 9 cases, and the formation energies by a mean 0.05 eV (4% of their mean size) and at most 0.20 eV, in 9 cases.", "With three times the starts, on the same potential, 1 of 119 states and 1 of 15 tops were new or over 0.05 eV lower."], "sites": [{"site_under_the_outermost_atoms_Å": 1.0, "outcome": "No minimum was found with the guest on that site. DFT's starts ended 2 with the guest over 2.4 Å from the site."}, {"site_under_the_outermost_atoms_Å": 1.3, "outcome": "No minimum was found with the guest on that site. DFT's starts ended 2 with the guest over 2.4 Å from the site."}, {"site_under_the_outermost_atoms_Å": 4.2, "the_guest_lies": "beside or over the vacancy, rather than in it", "formation_energy_eV": {"rev-vdW-DF2": 6.04, "RPBE": 6.61, "BEEF-vdW": 6.56, "r²SCAN+rVV10": 6.76, "range": "0.72 eV, 11% of their mean size", "signs": "agree"}, "energy_over_that_at_4.5_Å_eV": {"rev-vdW-DF2": 0.78, "RPBE": 0.77, "BEEF-vdW": 0.8, "r²SCAN+rVV10": 0.95, "range": "0.18 eV, 22% of their mean size", "signs": "agree"}, "in_rev-vdW-DF2": {"move_off_the_site_Å": 0.89, "height_over_the_clean_face's_outermost_atoms_Å": -4.42, "nearest_neighbours_Å": {"Si": [2.39, 2.4, 2.42, 2.43, 2.83, 2.83]}, "bader_charge_e": -0.92, "largest_move_of_a_film_atom_Å": 0.47, "it_and_its_neighbours_Å": "Cl 0.00 0.00 -4.42; Si 0.25 2.27 -5.11; Si -2.05 -1.05 -5.10; Si -1.71 1.17 -3.17; Si -0.07 0.04 -6.85; Si 1.40 1.14 -2.25; Si -0.59 -1.72 -2.25"}}, {"site_under_the_outermost_atoms_Å": 4.5, "the_guest_lies": "beside or over the vacancy, rather than in it", "formation_energy_eV": {"rev-vdW-DF2": 5.25, "RPBE": 5.84, "BEEF-vdW": 5.76, "r²SCAN+rVV10": 5.81, "range": "0.59 eV, 10% of their mean size", "signs": "agree"}, "in_rev-vdW-DF2": {"move_off_the_site_Å": 1.17, "height_over_the_clean_face's_outermost_atoms_Å": -3.33, "nearest_neighbours_Å": {"Si": [2.41, 2.41, 2.57, 2.57, 2.85, 2.9]}, "bader_charge_e": -0.78, "largest_move_of_a_film_atom_Å": 1.31, "it_and_its_neighbours_Å": "Cl 0.00 0.00 -3.33; Si 0.12 -2.40 -3.48; Si 2.29 0.74 -3.48; Si -2.52 -0.47 -3.16; Si -0.45 2.52 -3.16; Si 0.40 -0.28 -0.52; Si 1.84 -1.27 -5.19"}}], "doubts": ["Some of these results are doubtful; see the notes after them."], "notes_on_the_results": {"doubts": ["The state at 4.5 Å has one of the film's atoms 1.3 Å off its site, so its energy includes that rearrangement."]}, "run_times": ["rev-vdW-DF2 single points on a crystal at several volumes in VASP, 2 runs (2 to 6 atoms): 539 to 1,139 s each on 16 vCPUs (AMD EPYC).", "RPBE single points on a crystal at several volumes in VASP, 2 runs (2 to 6 atoms): 63 to 303 s each on 16 vCPUs (AMD EPYC, Intel Xeon).", "BEEF-vdW single points on a crystal at several volumes in VASP, 2 runs (2 to 6 atoms): 542 to 1,017 s each on 16 vCPUs (AMD EPYC).", "r²SCAN+rVV10 single points on a crystal at several volumes in VASP, 2 runs (2 to 6 atoms): 160 to 1,072 s each on 16 vCPUs (AMD EPYC).", "a search with the learned potential PET-MAD, 5 runs (72 atoms): 45 to 91 s each on 16 vCPUs (AMD EPYC, Intel Xeon).", "rev-vdW-DF2 relaxation of a slab in VASP, with the learned potential PET-MAD choosing the steps, 10 runs (72 atoms): 470 to 6,179 s each on 16 vCPUs (AMD EPYC, Intel Xeon).", "rev-vdW-DF2 single point on a slab in VASP, with Bader's charges by critic2, 3 runs (72 atoms): 879 to 1,270 s each on 16 vCPUs (AMD EPYC, Intel Xeon).", "RPBE, BEEF-vdW and r²SCAN+rVV10 single points on a slab in VASP, 3 runs (72 atoms): 4,184 to 4,897 s each on 16 vCPUs (AMD EPYC, Intel Xeon).", "rev-vdW-DF2 test for spin in VASP, 3 runs (72 atoms): 809 to 1,280 s each on 16 vCPUs (AMD EPYC, Intel Xeon).", "rev-vdW-DF2 relaxation of a molecule, and its single points in four functionals, in VASP, 2 runs (2 atoms): 132 to 182 s each on 16 vCPUs (AMD EPYC)."]}